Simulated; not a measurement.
{"material": "amorphous SiO₂/largely crystalline HfO₂ with an oxide layer of 75% Sn and 25% Mg", "family": "dipole layers between amorphous silica and largely crystalline hafnia", "design": {"dopant": "Sn", "codopant": "Mg", "share": 25}, "added_cations_1e14_per_cm2": {"Mg": 1.81, "Sn": 5.44}, "method": "Learned potentials made this structure. NEP89 quenched the two films, and PET-MAD relaxed them, and then, with every mass set to 25 u, melted the middle of the stack at 5000 K, held it at 3200 K for 4.5 ps, cooled it to 1400 K in 9 ps and then to 100 K, and relaxed it. r²SCAN at 500 eV (PAW, Γ point, dipole correction) then relaxed it for up to 12 steps, towards 0.12 eV/Å. Atoms tagged 0 stayed where the potentials put them, and those tagged 2 moved as one body. The undoped stacks' and crystalline oxides' values were calculated beforehand in the DFT code, with the same PAW files. A threshold shift is the vacuum step of a blank, which is the same stack with a layer of HfO₂, less this stack's.", "check_against_measurements": "This method missed its check: for six elements, differences between mean shifts were 0.32 V off, where 0.25 was allowed and predicting no change gives 0.44. That supports a large change's direction, and not its size. The other quantities are unchecked. No measured shift was compared for Sn.", "limits": "There is no silicon channel, gate metal or fixed charge, and the layer was put at the interface by hand. The potentials have no explicit long-range electrostatics. PET-MAD's energies favour large dipoles more than r²SCAN's do, so it probably exaggerates differences between layers. The slab's free faces can set its gap. The melt's height is fixed by an assumed volume for each oxide, which the added thickness mostly repeats.", "note": "This is one small glass. Its step scatters from glass to glass by 0.6 to 1.2 V, depending on the layer, so only the mean of many is a prediction. A state's shares are as the DFT code divides it among the atoms, and another division would give other shares.", "zero_of_the_shifts": "The blank only adds HfO₂ to HfO₂, which should shift nothing, yet its vacuum step lies 0.26 ± 0.05 V from that of the stack with no layer, for an unknown cause. So the zero of these shifts is unsure by about that much, and those from the blank were mostly more negative than the measured ones. This layer's mean shift is negative from the blank and positive from the stack with no layer, so the calculation doesn't show which way it moves a threshold.", "threshold_shift_of_all_cells_V": {"mean": -0.098, "standard_error": 0.077, "cells": 116, "mean_from_the_stack_with_no_layer": 0.179}, "r2SCAN": {"vacuum_step_hafnia_less_silica_eV": -1.058, "slab_gap_eV": 2.728, "highest_filled_state_shares": {"O": 0.95, "Si": 0.0, "Hf": 0.05, "Mg": 0.0, "Sn": 0.0}, "lowest_empty_state_shares": {"O": 0.61, "Si": 0.03, "Hf": 0.05, "Mg": 0.02, "Sn": 0.3}, "threshold_shift_V": -0.364, "largest_force_left_eV_per_angstrom": 0.477, "dopants": {"Mg": {"effective_coordination_number": 4.71, "oxygen_bond_angstrom": 2.062, "share_of_its_oxygens_on_Si": 0.5, "share_of_its_oxygens_on_Hf": 0.4}, "Sn": {"effective_coordination_number": 4.76, "oxygen_bond_angstrom": 2.019, "share_of_its_oxygens_on_Si": 0.52, "share_of_its_oxygens_on_Hf": 0.48}}, "Si_O_Si_bridges": 40, "oxygens_on_one_Si": 17, "O_O_bonds": 0}, "structure_from_the_learned_potentials": {"cell_angstrom": [10.5, 10.5, 29.0], "elements": "O O Si O O O O O O Si Si O Si Si Si O O O Si O O O Si O O O Si Si O O Si O O O Si O Si O O Si O O O O O Si O Si O Si Si O O Si Si Si O O O O O Si O O O O Si Si O O O O Hf Hf O Hf O O Hf O Hf O O Hf Hf O Hf O Hf O O O O O O Hf O O O O O Hf O Hf O O Hf Hf O O Hf O O O O O O O O O Hf O O O O Hf O O Hf Hf Hf O O Hf O Hf Hf O O O O O Hf O O O O O O Mg Sn O O Sn Sn Sn O O Mg Sn O O Sn O O O", "tags": "1000010001111101010001000001111010010001110111011001110010010001001010101112121211112221212222111111221111212121222121221211221211112222222211221111111111111111111111", "positions_angstrom": [[5.222, 4.048, 10.157], [2.27, 1.735, 8.39], [4.449, 5.534, 6.193], [8.019, 7.15, 5.2], [8.524, 3.012, 6.425], [0.688, 4.428, 10.44], [5.318, 6.712, 5.452], [0.569, 9.319, 8.64], [6.514, 10.289, 7.69], [3.057, 0.818, 9.474], [1.895, 6.988, 14.93], [5.803, 8.734, 9.734], [9.776, 1.111, 12.121], [2.174, 1.552, 12.205], [6.81, 8.898, 8.508], [0.738, 0.663, 12.736], [5.598, 1.404, 5.827], [8.328, 9.036, 9.122], [6.651, 0.181, 6.092], [6.735, 7.722, 7.398], [9.37, 0.597, 7.844], [1.42, 2.842, 13.117], [8.494, 4.187, 7.537], [1.124, 5.967, 8.316], [9.398, 8.479, 6.891], [2.342, 7.92, 7.169], [1.857, 1.486, 6.803], [9.812, 3.56, 10.204], [4.501, 1.386, 9.998], [2.312, 7.496, 13.44], [8.131, 9.264, 12.817], [7.057, 4.287, 8.238], [3.697, 5.595, 12.397], [2.818, 5.676, 6.099], [5.484, 4.293, 8.582], [8.9, 10.298, 11.8], [4.62, 2.615, 6.325], [8.17, 0.663, 5.656], [8.886, 5.684, 7.121], [5.831, 8.097, 11.226], [2.722, 7.491, 16.269], [4.254, 7.982, 11.635], [1.88, 10.378, 6.571], [6.579, 9.105, 12.281], [9.947, 2.046, 10.792], [0.802, 6.002, 9.937], [4.791, 5.529, 7.788], [9.808, 6.785, 18.876], [6.638, 6.692, 11.15], [1.972, 9.331, 7.804], [1.638, 6.504, 6.849], [8.581, 4.208, 11.114], [9.975, 4.646, 15.58], [3.027, 7.014, 12.027], [9.27, 1.555, 6.521], [6.573, 7.714, 5.778], [9.854, 6.634, 10.307], [0.367, 1.914, 6.244], [4.869, 4.063, 5.593], [3.306, 2.958, 11.65], [4.868, 2.918, 7.927], [9.285, 6.987, 6.239], [3.149, 9.836, 8.796], [2.316, 2.622, 15.648], [9.59, 3.572, 8.565], [6.321, 9.27, 5.306], [4.763, 2.692, 10.932], [9.541, 9.507, 8.147], [2.096, 0.839, 10.755], [3.066, 2.214, 6.005], [1.965, 6.785, 10.804], [0.346, 6.641, 5.847], [4.828, 4.525, 19.715], [8.258, 4.227, 19.57], [10.404, 0.372, 19.968], [3.116, 0.678, 22.262], [3.353, 0.928, 13.133], [8.365, 9.769, 21.784], [4.844, 9.657, 19.643], [6.614, 7.364, 23.797], [10.032, 1.493, 18.348], [10.01, 1.788, 16.024], [3.019, 5.756, 20.068], [6.309, 1.579, 18.301], [10.115, 5.925, 22.274], [3.111, 4.551, 23.747], [8.369, 3.261, 23.37], [8.844, 7.817, 12.85], [4.867, 8.512, 23.368], [6.407, 0.499, 19.992], [1.367, 7.041, 21.981], [4.864, 1.796, 21.977], [4.866, 7.044, 21.979], [3.113, 9.802, 23.73], [8.03, 5.268, 13.499], [7.751, 8.88, 17.588], [3.049, 0.254, 20.23], [3.284, 3.22, 19.733], [7.26, 0.389, 16.9], [3.192, 8.347, 19.299], [10.114, 7.364, 23.796], [3.116, 5.924, 22.274], [4.47, 3.669, 14.37], [1.488, 4.022, 19.723], [6.019, 8.585, 18.485], [10.281, 5.901, 20.162], [6.615, 5.928, 22.271], [3.153, 1.001, 16.726], [10.119, 2.111, 23.79], [1.806, 10.398, 15.48], [8.366, 8.515, 23.369], [6.64, 5.583, 20.152], [8.37, 4.52, 21.791], [1.37, 1.795, 21.972], [1.361, 9.767, 21.783], [10.074, 3.208, 19.828], [6.618, 9.807, 23.74], [7.996, 7.595, 16.169], [4.871, 9.768, 21.785], [10.12, 4.553, 23.748], [1.539, 9.598, 19.759], [3.116, 2.108, 23.797], [4.413, 5.478, 17.769], [0.737, 7.667, 18.36], [4.861, 4.517, 21.791], [4.865, 3.26, 23.372], [4.576, 0.599, 15.466], [6.616, 4.554, 23.742], [2.819, 6.729, 18.207], [5.095, 4.347, 16.215], [8.438, 5.826, 15.421], [4.541, 0.431, 18.128], [8.364, 7.044, 21.98], [10.117, 0.676, 22.264], [6.615, 2.114, 23.793], [1.366, 8.511, 23.368], [6.615, 0.678, 22.265], [3.118, 7.361, 23.8], [10.115, 9.805, 23.739], [8.367, 1.795, 21.977], [9.607, 9.981, 17.282], [6.356, 3.244, 19.481], [1.368, 3.26, 23.37], [1.366, 4.516, 21.789], [5.856, 2.408, 12.13], [8.278, 2.457, 18.25], [9.05, 1.962, 13.315], [4.935, 2.732, 17.191], [1.195, 2.589, 18.011], [0.935, 1.418, 14.606], [1.0, 3.888, 16.431], [2.097, 5.319, 14.943], [1.72, 10.364, 17.923], [5.02, 1.681, 13.917], [8.275, 1.138, 15.249], [2.827, 4.175, 13.35], [6.917, 4.84, 16.148], [9.014, 5.554, 18.091], [7.665, 3.349, 12.879], [0.746, 9.112, 16.571], [1.543, 5.132, 17.93], [8.801, 8.011, 19.045], [8.472, 6.214, 11.715], [8.146, 9.912, 14.308], [6.809, 2.332, 14.606], [0.397, 7.539, 15.32]]}, "structure_after_r2SCAN": {"cell_angstrom": [10.5, 10.5, 29.0], "elements": "O O Si O O O O O O Si Si O Si Si Si O O O Si O O O Si O O O Si Si O O Si O O O Si O Si O O Si O O O O O Si O Si O Si Si O O Si Si Si O O O O O Si O O O O Si Si O O O O Hf Hf O Hf O O Hf O Hf O O Hf Hf O Hf O Hf O O O O O O Hf O O O O O Hf O Hf O O Hf Hf O O Hf O O O O O O O O O Hf O O O O Hf O O Hf Hf Hf O O Hf O Hf Hf O O O O O Hf O O O O O O Mg Sn O O Sn Sn Sn O O Mg Sn O O Sn O O O", "tags": "1000010001111101010001000001111010010001110111011001110010010001001010101112121211112221212222111111221111212121222121221211221211112222222211221111111111111111111111", "positions_angstrom": [[5.248, 4.016, 10.156], [2.27, 1.735, 8.39], [4.449, 5.534, 6.193], [8.019, 7.15, 5.2], [8.524, 3.012, 6.425], [0.67, 4.432, 10.452], [5.318, 6.712, 5.452], [0.569, 9.319, 8.64], [6.514, 10.289, 7.69], [3.073, 0.809, 9.445], [1.792, 6.759, 14.793], [5.767, 8.698, 9.697], [9.732, 1.086, 12.04], [2.148, 1.473, 12.136], [6.81, 8.898, 8.508], [0.684, 0.581, 12.626], [5.598, 1.404, 5.827], [8.324, 9.037, 9.119], [6.651, 0.181, 6.092], [6.735, 7.722, 7.398], [9.37, 0.597, 7.844], [1.405, 2.759, 13.001], [8.494, 4.187, 7.537], [1.124, 5.967, 8.316], [9.398, 8.479, 6.891], [2.342, 7.92, 7.169], [1.857, 1.486, 6.803], [9.797, 3.561, 10.195], [4.525, 1.344, 9.959], [2.21, 7.384, 13.359], [8.087, 9.261, 12.698], [7.057, 4.287, 8.238], [3.64, 5.528, 12.272], [2.818, 5.676, 6.099], [5.484, 4.293, 8.582], [8.817, 10.317, 11.68], [4.62, 2.615, 6.325], [8.17, 0.663, 5.656], [8.886, 5.684, 7.121], [5.779, 8.063, 11.189], [2.498, 7.384, 16.151], [4.213, 7.945, 11.624], [1.88, 10.378, 6.571], [6.524, 9.092, 12.217], [9.946, 2.041, 10.744], [0.762, 5.996, 9.913], [4.791, 5.529, 7.788], [9.769, 6.481, 18.615], [6.588, 6.661, 11.117], [1.972, 9.331, 7.804], [1.638, 6.504, 6.849], [8.544, 4.186, 11.066], [10.056, 4.314, 15.168], [2.981, 6.962, 11.959], [9.27, 1.555, 6.521], [6.573, 7.714, 5.778], [9.797, 6.6, 10.237], [0.367, 1.914, 6.244], [4.869, 4.063, 5.593], [3.336, 2.88, 11.6], [4.868, 2.918, 7.927], [9.285, 6.987, 6.239], [3.149, 9.836, 8.796], [2.334, 2.42, 15.499], [9.59, 3.572, 8.565], [6.321, 9.27, 5.306], [4.797, 2.642, 10.895], [9.541, 9.507, 8.147], [2.079, 0.798, 10.691], [3.066, 2.214, 6.005], [1.921, 6.802, 10.739], [0.346, 6.641, 5.847], [4.947, 4.057, 19.37], [8.312, 3.913, 19.39], [10.422, -0.008, 19.718], [3.129, 0.245, 21.993], [3.311, 0.831, 13.075], [8.378, 9.337, 21.514], [4.796, 9.364, 19.356], [6.627, 6.932, 23.528], [10.026, 1.2, 18.17], [10.031, 1.628, 15.917], [3.048, 5.269, 19.807], [6.385, 1.32, 18.246], [10.128, 5.493, 22.004], [3.124, 4.119, 23.478], [8.382, 2.828, 23.101], [8.841, 7.847, 12.688], [4.88, 8.08, 23.099], [6.486, 0.028, 19.76], [1.38, 6.609, 21.712], [4.877, 1.364, 21.708], [4.879, 6.611, 21.71], [3.126, 9.369, 23.461], [8.113, 5.261, 13.438], [7.721, 8.68, 17.395], [3.012, -0.151, 19.974], [3.395, 2.741, 19.505], [7.32, 0.214, 16.763], [3.225, 7.916, 19.189], [10.127, 6.931, 23.527], [3.129, 5.492, 22.005], [4.47, 3.568, 14.257], [1.641, 3.537, 19.504], [5.909, 8.349, 18.084], [10.014, 5.483, 19.882], [6.628, 5.495, 22.002], [3.004, 0.766, 16.645], [10.132, 1.678, 23.521], [1.724, 10.216, 15.311], [8.379, 8.083, 23.099], [6.679, 5.215, 19.788], [8.384, 4.087, 21.522], [1.383, 1.363, 21.702], [1.374, 9.335, 21.514], [10.166, 2.828, 19.546], [6.631, 9.375, 23.471], [8.028, 7.544, 15.902], [4.884, 9.336, 21.515], [10.133, 4.121, 23.479], [1.503, 9.147, 19.528], [3.129, 1.675, 23.528], [4.438, 5.345, 17.481], [0.73, 7.304, 18.29], [4.874, 4.085, 21.522], [4.878, 2.828, 23.103], [4.562, 0.649, 15.45], [6.629, 4.122, 23.473], [2.811, 6.374, 18.048], [5.271, 4.207, 16.045], [8.665, 5.754, 15.377], [4.54, 0.345, 17.99], [8.377, 6.612, 21.71], [10.13, 0.244, 21.995], [6.628, 1.681, 23.524], [1.379, 8.079, 23.099], [6.628, 0.246, 21.996], [3.131, 6.929, 23.53], [10.128, 9.373, 23.47], [8.38, 1.363, 21.708], [9.677, 9.729, 17.121], [6.532, 2.772, 19.669], [1.381, 2.828, 23.1], [1.379, 4.084, 21.519], [5.881, 2.323, 12.09], [8.298, 2.281, 18.009], [9.008, 1.923, 13.252], [5.304, 2.892, 17.448], [1.329, 2.077, 17.787], [0.935, 1.26, 14.463], [0.907, 3.554, 16.271], [2.119, 5.156, 14.824], [1.878, 9.846, 17.704], [4.995, 1.595, 13.831], [8.246, 1.097, 15.147], [2.827, 4.085, 13.248], [7.018, 4.854, 15.963], [9.182, 5.352, 17.58], [7.676, 3.364, 12.85], [0.755, 8.819, 16.349], [1.571, 4.706, 17.757], [8.738, 7.686, 18.789], [8.434, 6.198, 11.66], [8.109, 9.901, 14.185], [6.757, 2.327, 14.628], [0.233, 7.188, 15.171]]}, "run_times": ["melt and quench of 2 cells with the learned potential PET-MAD, 64 runs (166 atoms): 2,126 to 6,181 s each on 4 vCPUs (AMD EPYC, Intel Xeon).", "r²SCAN relaxation, 127 runs (166 atoms): 137 to 1,280 s each on 16 vCPUs (AMD EPYC, Intel Xeon).", "HSE06 single point, 4 runs (166 atoms): 487 to 764 s each on 16 vCPUs (AMD EPYC, Intel Xeon)."]}